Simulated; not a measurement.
{"formula": "Tm2CuB4O10", "space_group": "P2_1/c", "property": "relaxed structure and formation energy", "method": {"name": "r²SCAN", "program": "our DFT code", "known_error": "On compounds of trivalent lanthanides with 4f in the core in our tests, it missed measured volumes by 1.5% and five formation enthalpies by 0.1 eV per atom on average. Its competing phases and elements may have used one too. Put on one zero, their energies agreed within 0.13 meV per atom in nine of ten, but about one magnetic run in fifty ended in another state."}, "notes": ["A learned potential took the relaxation's first steps, and DFT finished it. No distortion of lower symmetry was looked for, except any that an order of spins or orbitals brings, so the crystal may be unstable against one.", "The hull is built from a list of measured and predicted phases of these elements, in the same method. Most of those were relaxed by a learned potential and then loosely by DFT, which in a few left the potential's cell as it was.", "A label such as B1 counts that element's sites, in the structure's order.", "Our list of phases has no other structure of this formula, so none was compared.", "Tm is calculated as trivalent, with its 4f electrons held in the core, so their moment and levels are left out. Its PAW file is pslibrary's, regenerated with an added f projector that was set by agreement with VASP.", "Holding 4f in the core leaves false steps in formation energy from one lanthanide to the next. In our tests against measurement, and relative to La₂O₃, the sesquioxides in plain r²SCAN are bound too weakly by 0.4 eV for each Pr, 0.25 for Nd and 0.1 for Sm, and too strongly by up to 0.1 for Tb to Er and 0.2 for Tm. Gd's and Lu's, with 4f in the valence, are 0.15 and 0.2 too weak on that scale. The steps are smaller in alloys. The energy above the hull mostly cancels these steps. A frozen 4f shell overstates the lanthanides' contraction. In our r²SCAN tests against measured cells, insulators' volumes were typically 2% too large with Pr or Nd and 1 to 2% too small with Dy to Tm, against 0.5% too large with Y, La or Lu. Tm's empty 4f level may really lie below the conduction band, and narrow the gap.", "r²SCAN can choose the wrong magnetic order, or give one to a crystal that really has none."], "caution": "Some of these results are doubtful; see the notes after them.", "structure": {"cell": {"a": 4.524, "b": 7.174, "c": 9.255, "beta": 90.26}, "sites": [["Tm", "4e", 0.0021, 0.1031, 0.6652], ["Cu", "2a", 0, 0, 0], ["B", "4e", 0.463, 0.7306, 0.0799], ["B", "4e", 0.4695, 0.0977, 0.163], ["O", "4e", 0.214, 0.5899, 0.3338], ["O", "4e", 0.2306, 0.6089, 0.0406], ["O", "4e", 0.3215, 0.5894, 0.6384], ["O", "4e", 0.3373, 0.1641, 0.3014], ["O", "4e", 0.3539, 0.222, 0.048]], "relaxed_in": "r²SCAN", "before_relaxation": {"source": "a measured one from the Crystallography Open Database", "space_group": "P2_1/c", "cell": {"a": 4.522, "b": 7.2, "c": 9.292, "beta": 90.16}, "sites": [["Tm", "4e", 0.0011, 0.1026, 0.6657], ["Cu", "2a", 0, 0, 0], ["B", "4e", 0.478, 0.732, 0.082], ["B", "4e", 0.49, 0.099, 0.161], ["O", "4e", 0.218, 0.592, 0.334], ["O", "4e", 0.233, 0.609, 0.036], ["O", "4e", 0.308, 0.59, 0.644], ["O", "4e", 0.34, 0.169, 0.301], ["O", "4e", 0.347, 0.217, 0.044]]}}, "values": {"formation_energy_eV_per_atom": -2.88, "energy_above_hull_meV_per_atom": 1, "band_gap_eV": 1.37, "gap_is_direct": false, "least_direct_gap_eV": 1.42, "density_g_per_cm3": 6.69, "volume_Å3_per_atom": 8.83, "magnetic_order_without_4f_moments": "ferromagnetic", "kind_of_order_is_decided_in_this_method": false, "net_moment_without_4f_moments_μB_per_formula_unit": 1.0, "dimensions_of_bonding": 3, "is_polar": false, "nearest_neighbours_Å": {"B–O": 1.41, "Cu–O": 1.93, "Tm–O": 2.17}, "neighbours": {"Tm": "8 O at 2.17 to 2.58 Å [1 more O at 3.36 Å]", "Cu": "6 O (2 at 1.93, 2 at 2.04 and 2 at 2.30 Å)", "B1 and B2": "4 O at 1.41 to 1.54 Å", "O1": "1 B at 1.43 Å, 1 Cu at 1.93 Å (B–O–Cu 120°) and 2 Tm at 2.29 and 2.41 Å", "O2": "1 B at 1.41 Å and 2 Tm at 2.17 Å", "O3": "2 B at 1.52 and 1.54 Å (128° apart), 1 Cu at 2.04 Å and 1 Tm at 2.34 Å", "O4": "2 B at 1.49 and 1.50 Å (119° apart) and 2 Tm at 2.48 and 2.58 Å", "O5": "2 B at 1.48 and 1.49 Å (121° apart), 1 Cu at 2.30 Å and 1 Tm at 2.30 Å"}, "shortest_distances_of_other_pairs_Å": {"Tm–Cu": 3.19, "Tm–Tm": 3.4}, "lowest_mixture_of_other_formulas": [{"formula": "TmBO3", "space_group": "C2/c", "share_of_atoms": 0.588, "formation_energy_eV_per_atom": -3.434, "structure_is_by_analogy": true}, {"formula": "CuB2O4", "space_group": "I-42d", "share_of_atoms": 0.412, "formation_energy_eV_per_atom": -2.092, "structure_is_from": "the Materials Project"}], "energy_above_that_mixture_meV_per_atom": 1}, "measured": ["Measured at an unlisted temperature: a = 4.522 Å, b = 7.200 Å, c = 9.292 Å and β = 90.16° (Zeitschrift für Naturforschung B 50, 630, 1995; COD 7209502). The relaxed volume is 0.7% smaller. In the measured cell, the relaxed fractional coordinates put every atom within 0.10 Å of its measured place.", "Measured: volume 8.90 Å³/atom (diffraction)."], "notes_on_the_results": {"notes": ["Through its 8 O, Tm shares edges with 3 Tm, 2 Cu and 2 B, and corners with 8 B. Through its 6 O, Cu shares edges with 4 Tm and 2 B, and corners with 6 B. Through its 4 O, B1 shares corners with 6 Tm, 2 Cu and 3 B (B–O–B 119 to 128°). Through its 4 O, B2 shares edges with 2 Tm and 1 Cu, and corners with 2 Tm, 1 Cu and 3 B (B–O–B 119 to 128°).", "The formation energy is relative to hcp Tm (taken without spin, though weak 5d moments would lower that metal by about 25 meV per atom in r²SCAN with 4f frozen), fcc Cu, α-rhombohedral B and O₂ molecules.", "The relaxed crystal is itself among the listed phases, one from the Materials Project, and the Materials Project or the COD lists a sample in its space group.", "The magnetic order is undecided, since the lowest states are too close to rank with confidence.", "The gap depends on the order: in r²SCAN and on the same k-points, another state, with opposed spins and no net moment, has a gap that is 0.06 eV wider.", "The band gap is indirect, from Γ to the zone-boundary point k = (0.5, 0, 0). Both edges of the gap belong to the minority spin. The least direct gap within one spin lies at the zone-boundary point k = (0.5, 0, 0). Here k is in the reciprocal axes of the conventional cell.", "Without a U, the gap in r²SCAN of a compound with moments on an open d shell can be several times too narrow."]}, "run_times": {"relaxation_and_ground_state": ["The learned potential PET-OMat, first guess at the structure, which DFT may not use (34 atoms): 12 s on 4 vCPUs (AMD EPYC).", "Our DFT code, r²SCAN single point, 13 runs (spin-polarised): from 7 s (34 atoms, 36 k-points, light settings) to 96 s (68 atoms, 60 k-points) on 16 vCPUs (AMD EPYC), summing to 6.0 min.", "Our DFT code, r²SCAN single point (34 atoms, 36 k-points, light settings): 12 s on 4 vCPUs (AMD EPYC).", "Our DFT code, r²SCAN relaxation (34 atoms, 36 k-points, spin-polarised, 5 steps): 18 s on 16 vCPUs (AMD EPYC).", "Our DFT code, r²SCAN single point with band energies, 2 runs (34 atoms, 120 k-points, spin-polarised): 33 s (bands at 21 k-points) and 49 s (bands at 91 k-points) on 16 vCPUs (AMD EPYC).", "Together these used 2.1 vCPU-hours."]}}